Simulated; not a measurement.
{"formula": "Sn2VF6", "space_group": "P-3m1", "property": "orbital make-up of the electronic states", "method": {"name": "r²SCAN+U (U = 1 eV on V), with Löwdin's projections of the states", "program": "our DFT code", "known_error": "In our tests on eleven compounds of Cr to Ni, VASP's U, which acts on other orbitals than our DFT code's, gave the d states 1 to 9 points more of the valence edge, in one made the lowest empty state another band's, and moved the d states' centre up by up to 0.4 eV and the anion's p down by up to 0.6 in the five where those were compared, while another choice of orbitals often changes a share by 10 to 60% of itself."}, "notes": ["Our DFT code projects the states on free atoms' orbitals, made orthogonal by Löwdin's method, and our own script averages over energy, so counts and shares are approximate.", "A shell's centre is the mean energy of the middle 80% of its filled states, over all its element's atoms, and its marks are the means around their 10% and 90% points. Its count includes its share of the bonds, so a formally empty shell has one too.", "What a shell has below the lowest energy that is counted, as in the 2s bands of N, O and F, is left out, so its count can be short.", "Energies are from the valence-band top, and states are counted down to −12 eV, or −17 for Sn 5s. A shell may have gaps between its marks, so its centre is a mean and needn't be a level. Weight in a distant band can pull a mark far out, and the centre too.", "The U lowers the filled states of the shell that it acts on and raises the empty ones, so these figures depend on its size.", "The shares of the highest filled and the lowest empty state are means over any states that are degenerate with them. Those within 0.3 eV can differ, since a flatter band nearby can outweigh that state.", "The rest of the states lies in shells that aren't named, such as most elements' outer s, or in no orbital, as between the atoms. Most metals' empty p shells aren't projected on, so their neighbours' counts and shares take in part of that weight.", "These states are calculated without spin–orbit coupling, which would split Sn 5p.", "The remaining notes are on the crystal's structure and ground state.", "In our tests on five chlorides and bromides, the gap in r²SCAN with a U was up to 1.5 eV too narrow. We have tested no fluoride, whose gap may be several eV too narrow.", "r²SCAN+U can choose the wrong magnetic order, or give one to a crystal that really has none."], "caution": "The crystal's structure or ground state is in some doubt; see the notes after the results.", "structure": {"cell": {"a": 5.994, "c": 4.508}, "sites": [["Sn", "2d", "1/3", "2/3", 0.473], ["V", "1a", 0, 0, 0], ["F", "6i", 0.1735, 0.8265, 0.7575]], "relaxed_in": "r²SCAN+U (U = 1 eV on V)", "starting_structure": "a calculated one from the Alexandria database"}, "values": {"filled_shells": {"Sn 5s": {"electrons_per_atom": 1.7, "centre_eV": -5.36, "lower_mark_eV": -9.4, "upper_mark_eV": -2.7}, "Sn 5p": {"electrons_per_atom": 0.9, "centre_eV": -5.7, "lower_mark_eV": -7.7, "upper_mark_eV": -2.7}, "V 3d": {"electrons_per_atom": 3.4, "centre_eV": -0.56, "lower_mark_eV": -6.1, "upper_mark_eV": 0.0}, "F 2p": {"electrons_per_atom": 5.6, "centre_eV": -6.0, "lower_mark_eV": -7.9, "upper_mark_eV": -4.7}}, "shares_within_0.3_eV_of_the_valence_band_top_percent": {"V 3d": 92, "F 2p": 7, "Sn 5p": 1, "the rest": 1}, "shares_within_0.3_eV_of_the_conduction_band_bottom_percent": {"Sn 5p": 73, "F 2p": 13, "V 3d": 1, "the rest": 13}, "shares_of_the_highest_filled_state_percent": {"V 3d": 92, "F 2p": 7, "Sn 5p": 1}, "shares_of_the_lowest_empty_state_percent": {"Sn 5p": 73, "F 2p": 12, "V 3d": 1, "the rest": 14}}, "ground_state": {"method": "r²SCAN+U", "program": "our DFT code", "energy_above_hull_meV_per_atom": 103, "magnetic_order": "antiferromagnetic"}, "notes_on_the_results": {"notes": ["The remaining notes are on the crystal's structure and ground state.", "The crystal's relaxation moved far from the starting structure.", "The crystal's relaxation began in space group P-3 with 9 atoms in the primitive cell, and ended within 0.03 Å of the higher symmetry of space group P-3m1."]}, "run_times": {"this_property": ["Our DFT code, r²SCAN+U single point with density of states (18 atoms, 75 k-points, 726-point k-mesh for the density of states, spin-polarised): 25 s on 16 vCPUs (AMD EPYC)."]}}